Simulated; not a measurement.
{"formula": "Sc2ZnGa3", "space_group": "P3m1", "property": "optical response and colour of a metal", "method": {"name": "r²SCAN", "program": "dft", "known_error": "In our tests on 21 metals, its reflectance near 633 nm missed the measured one by 4 percentage points in the median, but by 19 to 28 in copper, TiN and AuAl₂, and in an earlier test by 38 in VN."}, "notes": ["The spectrum is that of independent particles, without local fields or spin–orbit coupling. The free electrons' damping isn't calculated, but taken as 0.1 eV. The transitions between bands are smeared by 0.1 eV, and their lifetimes, which would smooth peaks and dips, are left out.", "A reflectance is a flat surface's at normal incidence, and the colour is that of its mirror reflection in daylight. They and ε are means over polarisations. The film is free-standing and has that mean ε, and the sunlight is AM1.5G. The sphere is far smaller than the wavelength, and a value for a range is a mean over photon energy. The dip is the lowest clear local minimum from 390 to 750 nm, and its place is only rough.", "The lowest plasmon is taken as the first energy at which ε₁ rises through zero with an ε₂ under 2, or under 5 if that zero is sharp. The strongest peak of energy loss can lie far higher. Over 8 eV ε₁ often grazes zero, so the plasmon can be many eV wide, and another zero could have counted. Its energy hasn't been tested against measurement."], "caution": "The crystal's structure or ground state is in some doubt; see the notes after the results.", "structure": {"cell": {"a": 4.287, "c": 6.563}, "sites": [["Sc", "1a", 0, 0, 0], ["Sc", "1a", 0, 0, 0.4913], ["Zn", "1b", "1/3", "2/3", 0.2126], ["Ga", "1b", "1/3", "2/3", 0.7825], ["Ga", "1c", "2/3", "1/3", 0.2702], ["Ga", "1c", "2/3", "1/3", 0.7104]], "relaxed_in": "r²SCAN", "starting_structure": "a guess, made by putting other elements into another crystal's structure, and relaxing or resizing it with learned potentials"}, "values": {"unscreened_plasma_energy_of_free_electrons_eV": 3.28, "least_unscreened_plasma_energy_over_polarisations_eV": 1.85, "polarisation_of_plasmon_and_onset": "across c", "lowest_plasmon_eV": 14.44, "interband_onset_eV": null, "reflectance_percent": {"450 nm": 51, "550 nm": 53, "633 nm": 57, "650 nm": 57}, "permittivity_at_633_nm": {"ε1": 1.4, "ε2": 25}, "dip_in_reflectance": {"wavelength_nm": 420, "reflectance_percent": 49}, "interband_ε2": {"0.5 eV": 23, "0.75 eV": 17, "1 eV": 26, "1.25 eV": 38, "1.5 eV": 32, "2 eV": 24, "3 eV": 18, "5 eV": 10}, "colour_CIELAB": {"L*": 78, "a*": 2, "b*": 3, "C*": 4}, "sunlight_absorbed_by_an_opaque_piece_percent": 45, "daylight_through_a_10_nm_film_percent": 22, "width_of_hyperbolic_range_eV": 0.0, "absorption_of_a_small_sphere_in_water_um2_per_um3": {"400 to 700 nm": 12, "700 to 1350 nm": 3.6}, "mean_interband_ε2_from_800_to_2500_nm": 27}, "ground_state": {"method": "r²SCAN", "program": "dft", "energy_above_hull_meV_per_atom": 1, "magnetic_order": "none"}, "notes_on_the_results": {"notes": ["The free electrons' plasma energy is 3.28 eV (3.8 across c and 1.8 along c). The plasmon is given for light polarised across c, where the crystal conducts best. That polarisation's ε₁ first rises through zero at 0.65 eV, but with an ε₂ of 20 that is too damped to count as a plasmon. The lowest zero that is sharp, or has little loss, is the plasmon at 14.44 eV.", "Up to 8 eV, the mean ε₂ of the transitions between bands has a local peak of 39 at 1.3 eV. For light polarised across c, the ε₂ of the transitions between bands is already over 1 at 0.3 eV, the lowest energy that is looked at, so no onset is given. A clear window, in which it stays under 1 just above the plasmon, is looked for only where the plasmon lies under 5 eV.", "At 633 nm, by axis, ε is 7.1 + 25i across c and −10 + 25i along c. Depending on the polarisation, it reflects 53% across c and 66% along c, a contrast of 12 points by the unrounded values.", "The absorption of a small sphere of it in water has no strong, clear peak between 0.5 and 5 eV, but rises to 50 μm² per μm³ by 5 eV. The sphere's plasmon needs ε₁ near −3.5 and a small ε₂.", "From 1.43 eV to 2.90 eV, ε₁ is negative for one polarisation and positive for another, and that is the widest of several such stretches. But to count as hyperbolic it has to be larger in size than ε₂ in both, and no such range is 0.05 eV wide. Within that stretch it comes nearest at 1.84 eV, where ε is 8.9 + 24i across c and −12 + 30i along c.", "The remaining notes are on the crystal's structure and ground state.", "Learned potentials relaxed some other structures of this formula and put them higher, and DFT didn't calculate them, so one may still be lower."]}, "run_times": {"this_property": ["r²SCAN single point with independent-particle optics (6 atoms, 700 k-points, 42 empty bands, k·p interpolation between the k-points): 24 min on 4 vCPUs (AMD EPYC)."]}}